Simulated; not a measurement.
{"material": "amorphous Al₀.₆B₀.₄O₀.₃₃N₀.₇₈ on Si", "family": "amorphous insulators on silicon, germanium and other cubic channels", "design": {"channel": "Si", "host": "Al", "guest": "B", "share": 0.4, "nitrogen": 0.7}, "what": "one periodic stack of amorphous Al₀.₆B₀.₄O₀.₃₃N₀.₇₈ and Si(001), with two interfaces", "formula": "Al45B30N67O28Si88", "method": "A stack is periodic, with two abrupt interfaces on Si(001), and has no native oxide, interlayer, hydrogen or fixed charge. The insulator has just enough extra anions to take the electrons of the faces' cut bonds. The insulator was melted and quenched between the faces by the learned potential PET-MAD, with every mass set to 25 u, under restraints that keep the channel whole, its back bonds free of anions, the anions apart and the film unpolarised. Then r²SCAN relaxed it for up to about eight steps at one k-point, with the channel's inner planes held, and lined up the two sides by the potentials at their atoms. The insulator's edges are medians over 6 cells of the glass alone, which PET-MAD quenched and r²SCAN relaxed. They are from PBE0 with 1/ε∞ of exact exchange, in one snapshot of PET-MAD's zero-point and 300 K vibrations. The channel's edges are HSE06's at r²SCAN's lattice, with the valence edge raised as spin–orbit coupling raises r²SCAN's. The code is our DFT code, but for the channel's lattice and spin–orbit shift and the glass's ε∞, which are VASP's.", "check_against_measurements": {"summary": "This method failed its check, against internal photoemission from one group on 12 channels and photoemission from seven groups on silicon. Between channels, a change in the insulator's conduction edge over the channel's valence edge was 0.68 eV off (root mean square), where 0.5 was allowed and predicting no change gives 0.70. A change of insulator was 0.69 eV off for electrons, against 0.64, and 0.87 for holes, against 0.92. Without silica, both were about twice as far off as predicting no change. Against internal photoemission, the conduction edges of insulators other than silica lay 0.5 eV too low on silicon, on average, and 0.5 eV too high on germanium. Barriers for holes were 0.7 eV too high on average, and Al₂O₃'s and HfO₂'s on silicon 0.9 to 2.3 eV too high. Nine of the alloy channels weren't compared, SiGe among them. The channel's gap, which the barrier for electrons subtracts, is unchecked, as are the density, the permittivity and the bonds.", "properties": {}}, "caveats": ["The potential feels no long-range field, and it sets where the ions near the interface end up, and so the interface's dipole. Melting eight pairs again in r²SCAN moved their mean barriers by up to 0.7 eV, and the standard errors leave that out.", "A stack has a gap if r²SCAN gives it over 0.3 eV at its one k-point. The others are averaged in, and the mean is unsound if they are the majority.", "By our own rule, a cell is partly crystallised if its cations' strongest Bragg peak is over half a perfect crystal's. Glassy ones have 0.15 to 0.4 of it, and some lie between.", "The hybrid's gaps of these glasses can miss those of real films by about 2 eV either way. Silica's is 9.9 eV against a measured 8.9 (Afanas'ev and Stesmans, 2000)."], "why_null": "On silicon, melts by this potential put the conduction edges of Al₂O₃, AlN and ZrO₂ 0.9 to 1.7 eV below those from internal photoemission, so such melts' barriers are left null where the cations are mostly Al or mostly Zr.", "against_photoemission": "This very pair wasn't compared. In the check's AlN on Si, the insulator's conduction edge over the channel's valence edge is 1.70 eV below one group's measured value, and the barrier for holes is 0.53 eV below what follows from that group's gap of the insulator. Nitrogen moves the valence edge, and this design may miss by another amount.", "this_stack": {"electron_barrier_ev": null, "hole_barrier_ev": null, "r2scan_gap_at_one_k_point_ev": 0.053}, "mean_of_all_stacks": {"electron_barrier_ev": null, "hole_barrier_ev": null, "percent_with_a_gap": 70.0}, "partly_crystallised": false, "strongest_bragg_peak_of_the_cations": 0.126, "mean_atom_of_the_channel_faces": {"bonds_to_insulator_anions": 1.938, "bonds_to_insulator_cations": 0.312, "bonds_along_the_face": 0.0, "share_with_under_four_bonds": 0.0}, "largest_force_left_ev_angstrom": 0.041, "quench_ps": 13.8, "structure_from_learned_potential": {"lattice_angstrom": [[10.88, 0.0, 0.0], [0.0, 10.88, 0.0], [0.0, 0.0, 31.537]], "sites_fractional": [["Si", 0.9718, 0.9711, 0.4362], ["Si", 0.2692, 0.2656, 0.43], ["Si", 0.0397, 0.5175, 0.4315], ["Si", 0.2325, 0.7386, 0.4266], ["Si", 0.5001, 0.0132, 0.4387], ["Si", 0.694, 0.2463, 0.4323], ["Si", 0.4658, 0.4914, 0.4248], ["Si", 0.783, 0.7578, 0.4409], ["Si", 0.13, 0.3728, 0.3865], ["Si", 0.3725, 0.1174, 0.3888], ["Si", 0.114, 0.8793, 0.3879], ["Si", 0.3637, 0.6284, 0.382], ["Si", 0.6096, 0.3794, 0.3833], ["Si", 0.8648, 0.1311, 0.3969], ["Si", 0.6262, 0.8676, 0.3976], ["Si", 0.8782, 0.6219, 0.3922], ["Si", 0.9934, 0.2463, 0.3482], ["Si", 0.2458, 0.9981, 0.3454], ["Si", 0.9973, 0.7459, 0.3454], ["Si", 0.2459, 0.4974, 0.3417], ["Si", 0.493, 0.2434, 0.3435], ["Si", 0.7459, 0.999, 0.3502], ["Si", 0.5047, 0.7545, 0.3469], ["Si", 0.7522, 0.5008, 0.3462], ["Si", 0.125, 0.125, 0.3019], ["Si", 0.375, 0.375, 0.3019], ["Si", 0.125, 0.625, 0.3019], ["Si", 0.375, 0.875, 0.3019], ["Si", 0.625, 0.125, 0.3019], ["Si", 0.875, 0.375, 0.3019], ["Si", 0.625, 0.625, 0.3019], ["Si", 0.875, 0.875, 0.3019], ["Si", 0.0, 0.0, 0.2587], ["Si", 0.25, 0.25, 0.2587], ["Si", 0.0, 0.5, 0.2587], ["Si", 0.25, 0.75, 0.2587], ["Si", 0.5, 0.0, 0.2587], ["Si", 0.75, 0.25, 0.2587], ["Si", 0.5, 0.5, 0.2587], ["Si", 0.75, 0.75, 0.2587], ["Si", 0.125, 0.375, 0.2156], ["Si", 0.375, 0.125, 0.2156], ["Si", 0.125, 0.875, 0.2156], ["Si", 0.375, 0.625, 0.2156], ["Si", 0.625, 0.375, 0.2156], ["Si", 0.875, 0.125, 0.2156], ["Si", 0.625, 0.875, 0.2156], ["Si", 0.875, 0.625, 0.2156], ["Si", 0.0, 0.25, 0.1725], ["Si", 0.25, 0.0, 0.1725], ["Si", 0.0, 0.75, 0.1725], ["Si", 0.25, 0.5, 0.1725], ["Si", 0.5, 0.25, 0.1725], ["Si", 0.75, 0.0, 0.1725], ["Si", 0.5, 0.75, 0.1725], ["Si", 0.75, 0.5, 0.1725], ["Si", 0.125, 0.125, 0.1294], ["Si", 0.375, 0.375, 0.1294], ["Si", 0.125, 0.625, 0.1294], ["Si", 0.375, 0.875, 0.1294], ["Si", 0.625, 0.125, 0.1294], ["Si", 0.875, 0.375, 0.1294], ["Si", 0.625, 0.625, 0.1294], ["Si", 0.875, 0.875, 0.1294], ["Si", 0.0018, 0.9937, 0.086], ["Si", 0.2488, 0.2533, 0.0891], ["Si", 0.9979, 0.5091, 0.0873], ["Si", 0.2509, 0.7517, 0.083], ["Si", 0.4992, 0.9989, 0.0829], ["Si", 0.746, 0.2471, 0.0861], ["Si", 0.5105, 0.4906, 0.0864], ["Si", 0.7412, 0.7554, 0.0847], ["Si", 0.1309, 0.3858, 0.0483], ["Si", 0.3652, 0.1315, 0.0446], ["Si", 0.1169, 0.8726, 0.0372], ["Si", 0.3908, 0.6199, 0.0461], ["Si", 0.627, 0.3656, 0.0389], ["Si", 0.8654, 0.1123, 0.0462], ["Si", 0.6185, 0.8712, 0.0354], ["Si", 0.8745, 0.6363, 0.044], ["Si", 0.9962, 0.2524, 0.014], ["Si", 0.206, 0.0452, 0.0001], ["Si", 0.9675, 0.768, 0.9907], ["Si", 0.2833, 0.4854, 0.0037], ["Si", 0.4677, 0.2638, 0.9954], ["Si", 0.7676, 0.9831, 0.9924], ["Si", 0.498, 0.7242, 0.9916], ["Si", 0.7966, 0.4695, 0.0048], ["O", 0.5051, 0.7555, 0.6044], ["N", 0.2813, 0.9551, 0.8599], ["N", 0.8555, 0.0487, 0.8726], ["Al", 0.1608, 0.1325, 0.7116], ["Al", 0.5283, 0.0959, 0.6083], ["N", 0.6678, 0.3586, 0.4788], ["O", 0.1648, 0.0802, 0.7674], ["Al", 0.4028, 0.2995, 0.8457], ["O", 0.2894, 0.2877, 0.8013], ["N", 0.7742, 0.1789, 0.5145], ["Al", 0.6177, 0.0963, 0.5167], ["Al", 0.3374, 0.1563, 0.9266], ["Al", 0.2714, 0.4155, 0.9238], ["O", 0.9489, 0.6341, 0.7172], ["Al", 0.2372, 0.7062, 0.5521], ["Al", 0.8783, 0.0833, 0.7301], ["N", 0.1799, 0.7419, 0.9124], ["N", 0.3392, 0.1535, 0.7138], ["Al", 0.9155, 0.9275, 0.9124], ["N", 0.4797, 0.3997, 0.5373], ["N", 0.0061, 0.2182, 0.5123], ["Al", 0.9283, 0.1696, 0.6544], ["N", 0.2833, 0.9991, 0.952], ["N", 0.6438, 0.5237, 0.8929], ["Al", 0.0601, 0.9382, 0.5319], ["O", 0.2071, 0.499, 0.8724], ["N", 0.1555, 0.312, 0.7219], ["N", 0.0836, 0.515, 0.7954], ["N", 0.5123, 0.3974, 0.8204], ["N", 0.4886, 0.1621, 0.9541], ["N", 0.4051, 0.9704, 0.5922], ["N", 0.7545, 0.3099, 0.8978], ["O", 0.862, 0.387, 0.5104], ["O", 0.6436, 0.0484, 0.5697], ["Al", 0.0603, 0.1579, 0.57], ["Al", 0.3166, 0.1494, 0.7722], ["B", 0.9624, 0.2572, 0.7923], ["Al", 0.7902, 0.6375, 0.6918], ["Al", 0.696, 0.5997, 0.7686], ["N", 0.0145, 0.2521, 0.6128], ["N", 0.7731, 0.5211, 0.955], ["B", 0.2601, 0.6929, 0.9481], ["B", 0.694, 0.4105, 0.8919], ["N", 0.1816, 0.0794, 0.5372], ["Al", 0.5051, 0.2872, 0.4848], ["O", 0.3037, 0.791, 0.4685], ["O", 0.2011, 0.1976, 0.4692], ["O", 0.1505, 0.7237, 0.7233], ["Al", 0.7874, 0.9745, 0.5848], ["B", 0.7627, 0.8515, 0.7486], ["N", 0.4029, 0.6442, 0.69], ["N", 0.9285, 0.0374, 0.5535], ["N", 0.585, 0.6708, 0.9505], ["B", 0.4963, 0.9727, 0.7839], ["Al", 0.183, 0.6365, 0.7732], ["Al", 0.0052, 0.1512, 0.8741], ["B", 0.0252, 0.3398, 0.715], ["N", 0.5321, 0.6213, 0.7774], ["B", 0.5277, 0.4916, 0.5674], ["N", 0.6985, 0.7378, 0.7291], ["O", 0.321, 0.3773, 0.6477], ["N", 0.9661, 0.2298, 0.9237], ["Al", 0.0158, 0.6598, 0.9211], ["Al", 0.121, 0.8025, 0.6148], ["B", 0.3138, 0.9468, 0.6305], ["O", 0.5332, 0.8684, 0.8112], ["O", 0.062, 0.9972, 0.9023], ["N", 0.0187, 0.7859, 0.662], ["O", 0.8215, 0.573, 0.7991], ["O", 0.4048, 0.3939, 0.8919], ["N", 0.4453, 0.9613, 0.4889], ["O", 0.2566, 0.6919, 0.611], ["N", 0.1984, 0.2555, 0.9191], ["Al", 0.8875, 0.3922, 0.9314], ["B", 0.3855, 0.9066, 0.9519], ["O", 0.5379, 0.9807, 0.7441], ["N", 0.7795, 0.1849, 0.6957], ["Al", 0.46, 0.4695, 0.7744], ["N", 0.5055, 0.9325, 0.9352], ["N", 0.9382, 0.1233, 0.7829], ["N", 0.244, 0.7277, 0.8153], ["N", 0.82, 0.0329, 0.6394], ["B", 0.3632, 0.0458, 0.8465], ["B", 0.0522, 0.0464, 0.7867], ["N", 0.4641, 0.1785, 0.5286], ["B", 0.9826, 0.37, 0.6305], ["N", 0.0985, 0.1567, 0.9843], ["N", 0.8767, 0.8691, 0.4569], ["Al", 0.8106, 0.3461, 0.7102], ["Al", 0.538, 0.7728, 0.9051], ["O", 0.4449, 0.4219, 0.7165], ["Al", 0.4236, 0.7321, 0.8089], ["N", 0.0194, 0.0722, 0.6916], ["Al", 0.3517, 0.0483, 0.5365], ["N", 0.3633, 0.3709, 0.9791], ["B", 0.8587, 0.5536, 0.6204], ["N", 0.5891, 0.0771, 0.6611], ["N", 0.8425, 0.9214, 0.7238], ["Al", 0.1913, 0.3949, 0.7733], ["B", 0.4377, 0.8424, 0.5783], ["B", 0.6682, 0.5748, 0.9362], ["N", 0.0982, 0.7963, 0.5567], ["N", 0.3778, 0.3689, 0.4533], ["O", 0.7442, 0.4957, 0.7211], ["B", 0.1223, 0.1343, 0.4963], ["N", 0.497, 0.5705, 0.4701], ["O", 0.749, 0.8237, 0.5753], ["B", 0.7663, 0.3054, 0.5038], ["Al", 0.1838, 0.878, 0.8225], ["Al", 0.2628, 0.654, 0.8687], ["N", 0.3837, 0.7938, 0.5397], ["N", 0.4338, 0.6731, 0.8669], ["N", 0.2965, 0.5256, 0.7528], ["B", 0.0905, 0.2141, 0.9419], ["B", 0.8945, 0.1389, 0.5258], ["N", 0.3582, 0.9157, 0.6724], ["N", 0.956, 0.3588, 0.6775], ["N", 0.0555, 0.4446, 0.4837], ["B", 0.3739, 0.5356, 0.7156], ["Al", 0.7944, 0.1567, 0.9141], ["B", 0.0376, 0.7157, 0.6994], ["Al", 0.1977, 0.9172, 0.9089], ["O", 0.6211, 0.5722, 0.5528], ["B", 0.4199, 0.3757, 0.6212], ["N", 0.9492, 0.4815, 0.6101], ["Al", 0.303, 0.7884, 0.7049], ["O", 0.3901, 0.1502, 0.8713], ["N", 0.4148, 0.0556, 0.8038], ["B", 0.4637, 0.2796, 0.5587], ["N", 0.4622, 0.2591, 0.6025], ["N", 0.8818, 0.8935, 0.9702], ["N", 0.2393, 0.5528, 0.5249], ["N", 0.9053, 0.7637, 0.8905], ["N", 0.6998, 0.0646, 0.9517], ["B", 0.565, 0.0542, 0.9464], ["Al", 0.8724, 0.9822, 0.8191], ["Al", 0.4646, 0.0351, 0.6971], ["O", 0.388, 0.7981, 0.7526], ["Al", 0.403, 0.6375, 0.6301], ["N", 0.7619, 0.623, 0.6345], ["B", 0.7176, 0.0938, 0.6662], ["O", 0.7451, 0.6583, 0.477], ["Al", 0.061, 0.4465, 0.8523], ["Al", 0.4988, 0.5112, 0.8653], ["N", 0.2382, 0.5649, 0.9584], ["B", 0.9781, 0.346, 0.503], ["Al", 0.9292, 0.9274, 0.6741], ["N", 0.0371, 0.9375, 0.8093], ["B", 0.1432, 0.5041, 0.5059], ["O", 0.1922, 0.9495, 0.6217], ["B", 0.6591, 0.8472, 0.8237], ["Al", 0.3211, 0.3152, 0.697], ["O", 0.0642, 0.0157, 0.4774], ["B", 0.7911, 0.7656, 0.877], ["N", 0.9366, 0.343, 0.7541], ["N", 0.9085, 0.3646, 0.9904], ["B", 0.384, 0.8444, 0.4975], ["N", 0.7531, 0.8808, 0.7949], ["N", 0.0167, 0.285, 0.8323], ["N", 0.5878, 0.142, 0.4558], ["O", 0.1358, 0.6304, 0.4425], ["Al", 0.9365, 0.5169, 0.7677], ["Al", 0.524, 0.7251, 0.7301], ["N", 0.3602, 0.7767, 0.9636], ["Al", 0.3789, 0.4908, 0.5006], ["O", 0.9818, 0.5038, 0.8996], ["Al", 0.6466, 0.5442, 0.4932], ["Al", 0.6678, 0.7003, 0.5916], ["N", 0.6741, 0.7955, 0.8657], ["N", 0.4702, 0.4957, 0.6078]]}, "structure_after_r2scan": {"lattice_angstrom": [[10.88, 0.0, 0.0], [0.0, 10.88, 0.0], [0.0, 0.0, 31.537]], "sites_fractional": [["Si", 0.9747, 0.9734, 0.4351], ["Si", 0.2718, 0.2678, 0.4292], ["Si", 0.0432, 0.5206, 0.4313], ["Si", 0.2357, 0.7405, 0.4261], ["Si", 0.504, 0.0148, 0.4376], ["Si", 0.6981, 0.247, 0.431], ["Si", 0.4691, 0.4924, 0.424], ["Si", 0.786, 0.7599, 0.4398], ["Si", 0.1317, 0.3747, 0.3865], ["Si", 0.3737, 0.1188, 0.3886], ["Si", 0.1167, 0.8805, 0.3876], ["Si", 0.3667, 0.6301, 0.3818], ["Si", 0.6119, 0.3806, 0.3825], ["Si", 0.8686, 0.1333, 0.3964], ["Si", 0.628, 0.8697, 0.3972], ["Si", 0.8806, 0.6221, 0.3918], ["Si", 0.9955, 0.2478, 0.3475], ["Si", 0.2472, 0.9989, 0.3449], ["Si", 0.9997, 0.7465, 0.3453], ["Si", 0.2476, 0.4994, 0.3418], ["Si", 0.4939, 0.2443, 0.3432], ["Si", 0.7473, 0.0003, 0.3498], ["Si", 0.5067, 0.7563, 0.3464], ["Si", 0.7541, 0.5023, 0.3457], ["Si", 0.125, 0.125, 0.3019], ["Si", 0.375, 0.375, 0.3019], ["Si", 0.125, 0.625, 0.3019], ["Si", 0.375, 0.875, 0.3019], ["Si", 0.625, 0.125, 0.3019], ["Si", 0.875, 0.375, 0.3019], ["Si", 0.625, 0.625, 0.3019], ["Si", 0.875, 0.875, 0.3019], ["Si", 0.0, 0.0, 0.2587], ["Si", 0.25, 0.25, 0.2587], ["Si", 0.0, 0.5, 0.2587], ["Si", 0.25, 0.75, 0.2587], ["Si", 0.5, 0.0, 0.2587], ["Si", 0.75, 0.25, 0.2587], ["Si", 0.5, 0.5, 0.2587], ["Si", 0.75, 0.75, 0.2587], ["Si", 0.125, 0.375, 0.2156], ["Si", 0.375, 0.125, 0.2156], ["Si", 0.125, 0.875, 0.2156], ["Si", 0.375, 0.625, 0.2156], ["Si", 0.625, 0.375, 0.2156], ["Si", 0.875, 0.125, 0.2156], ["Si", 0.625, 0.875, 0.2156], ["Si", 0.875, 0.625, 0.2156], ["Si", 0.0, 0.25, 0.1725], ["Si", 0.25, 0.0, 0.1725], ["Si", 0.0, 0.75, 0.1725], ["Si", 0.25, 0.5, 0.1725], ["Si", 0.5, 0.25, 0.1725], ["Si", 0.75, 0.0, 0.1725], ["Si", 0.5, 0.75, 0.1725], ["Si", 0.75, 0.5, 0.1725], ["Si", 0.125, 0.125, 0.1294], ["Si", 0.375, 0.375, 0.1294], ["Si", 0.125, 0.625, 0.1294], ["Si", 0.375, 0.875, 0.1294], ["Si", 0.625, 0.125, 0.1294], ["Si", 0.875, 0.375, 0.1294], ["Si", 0.625, 0.625, 0.1294], ["Si", 0.875, 0.875, 0.1294], ["Si", 0.0031, 0.9936, 0.0859], ["Si", 0.25, 0.2525, 0.0886], ["Si", 0.9991, 0.5078, 0.0872], ["Si", 0.2522, 0.7515, 0.0832], ["Si", 0.5002, 0.9982, 0.0831], ["Si", 0.7475, 0.2465, 0.0859], ["Si", 0.5113, 0.4907, 0.0864], ["Si", 0.7422, 0.7544, 0.0845], ["Si", 0.1353, 0.3889, 0.0478], ["Si", 0.3694, 0.1318, 0.0442], ["Si", 0.1197, 0.8733, 0.0371], ["Si", 0.3929, 0.6215, 0.0459], ["Si", 0.6298, 0.3666, 0.0388], ["Si", 0.8674, 0.1119, 0.0459], ["Si", 0.6203, 0.8721, 0.035], ["Si", 0.8788, 0.6374, 0.0441], ["Si", 1.0, 0.2524, 0.0143], ["Si", 0.2107, 0.0455, 0.0001], ["Si", 0.972, 0.7689, 0.9909], ["Si", 0.2873, 0.4864, 0.0032], ["Si", 0.4717, 0.2642, 0.9949], ["Si", 0.7714, 0.9841, 0.9921], ["Si", 0.5017, 0.7248, 0.9912], ["Si", 0.8003, 0.4703, 0.0046], ["O", 0.5134, 0.7546, 0.6032], ["N", 0.2859, 0.9553, 0.8592], ["N", 0.8596, 0.0499, 0.8722], ["Al", 0.1659, 0.1302, 0.7104], ["Al", 0.5346, 0.0931, 0.6067], ["N", 0.6733, 0.3597, 0.477], ["O", 0.1695, 0.0783, 0.7663], ["Al", 0.4064, 0.2997, 0.8451], ["O", 0.2936, 0.2858, 0.8003], ["N", 0.7788, 0.1793, 0.5133], ["Al", 0.6233, 0.0961, 0.5152], ["Al", 0.342, 0.1551, 0.9257], ["Al", 0.2774, 0.4158, 0.9232], ["O", 0.9543, 0.6309, 0.7153], ["Al", 0.2441, 0.707, 0.5505], ["Al", 0.8834, 0.0792, 0.7292], ["N", 0.1849, 0.7434, 0.9118], ["N", 0.344, 0.1509, 0.7126], ["Al", 0.92, 0.9281, 0.912], ["N", 0.4849, 0.3991, 0.5365], ["N", 0.0107, 0.2188, 0.5115], ["Al", 0.9332, 0.1669, 0.6537], ["N", 0.288, 0.0002, 0.9517], ["N", 0.6499, 0.5258, 0.8919], ["Al", 0.0645, 0.9379, 0.53], ["O", 0.2131, 0.4991, 0.8712], ["N", 0.1601, 0.3102, 0.7206], ["N", 0.0892, 0.5128, 0.7943], ["N", 0.5165, 0.397, 0.8197], ["N", 0.4924, 0.1622, 0.9535], ["N", 0.4115, 0.9693, 0.5905], ["N", 0.7611, 0.3117, 0.897], ["O", 0.8661, 0.3877, 0.5097], ["O", 0.6499, 0.0477, 0.5682], ["Al", 0.0656, 0.1562, 0.5687], ["Al", 0.3214, 0.1472, 0.7712], ["B", 0.9682, 0.2555, 0.7916], ["Al", 0.7949, 0.635, 0.6906], ["Al", 0.6999, 0.5969, 0.7673], ["N", 0.0189, 0.2484, 0.6119], ["N", 0.7771, 0.5213, 0.9546], ["B", 0.2647, 0.6943, 0.9478], ["B", 0.7012, 0.413, 0.8911], ["N", 0.1868, 0.0792, 0.5358], ["Al", 0.5102, 0.2875, 0.4833], ["O", 0.3062, 0.7932, 0.468], ["O", 0.2053, 0.1994, 0.4685], ["O", 0.1559, 0.7208, 0.7218], ["Al", 0.7934, 0.9733, 0.5834], ["B", 0.7676, 0.8495, 0.7475], ["N", 0.4075, 0.6423, 0.6885], ["N", 0.933, 0.0377, 0.5523], ["N", 0.5889, 0.6711, 0.9497], ["B", 0.5005, 0.9699, 0.7826], ["Al", 0.1884, 0.6351, 0.7721], ["Al", 0.0096, 0.1512, 0.8739], ["B", 0.0298, 0.3372, 0.714], ["N", 0.5359, 0.6195, 0.7759], ["B", 0.5343, 0.4906, 0.5664], ["N", 0.7031, 0.7355, 0.7279], ["O", 0.3266, 0.3737, 0.6461], ["N", 0.9709, 0.2301, 0.9237], ["Al", 0.0206, 0.661, 0.9209], ["Al", 0.1279, 0.8022, 0.613], ["B", 0.3199, 0.9454, 0.6291], ["O", 0.5379, 0.8661, 0.8099], ["O", 0.0666, 0.9989, 0.9023], ["N", 0.0255, 0.784, 0.6604], ["O", 0.8261, 0.5717, 0.7974], ["O", 0.4106, 0.3941, 0.8914], ["N", 0.4519, 0.9617, 0.4879], ["O", 0.2649, 0.6935, 0.6095], ["N", 0.2034, 0.2555, 0.9187], ["Al", 0.8922, 0.3929, 0.9311], ["B", 0.3906, 0.9075, 0.9511], ["O", 0.5431, 0.9785, 0.7428], ["N", 0.7839, 0.1814, 0.695], ["Al", 0.4643, 0.4672, 0.7733], ["N", 0.5093, 0.9331, 0.9331], ["N", 0.9424, 0.1218, 0.7819], ["N", 0.2494, 0.726, 0.8145], ["N", 0.8255, 0.0302, 0.6383], ["B", 0.3685, 0.0446, 0.8455], ["B", 0.0566, 0.0451, 0.7858], ["N", 0.4697, 0.1792, 0.5273], ["B", 0.987, 0.3665, 0.6294], ["N", 0.1038, 0.1595, 0.9847], ["N", 0.8791, 0.872, 0.4559], ["Al", 0.815, 0.3427, 0.7096], ["Al", 0.5439, 0.7732, 0.9039], ["O", 0.45, 0.4194, 0.7153], ["Al", 0.4289, 0.73, 0.8078], ["N", 0.0238, 0.0703, 0.691], ["Al", 0.3577, 0.0477, 0.5352], ["N", 0.3669, 0.3711, 0.9791], ["B", 0.8637, 0.5506, 0.6189], ["N", 0.5947, 0.0737, 0.6596], ["N", 0.8485, 0.9174, 0.7225], ["Al", 0.1967, 0.3933, 0.772], ["B", 0.4463, 0.8411, 0.5767], ["B", 0.6725, 0.5755, 0.9355], ["N", 0.1046, 0.7965, 0.5551], ["N", 0.3816, 0.3697, 0.4523], ["O", 0.7479, 0.4926, 0.7197], ["B", 0.1268, 0.1351, 0.4953], ["N", 0.5019, 0.5709, 0.4693], ["O", 0.7556, 0.8227, 0.5738], ["B", 0.7711, 0.3057, 0.5022], ["Al", 0.1901, 0.8772, 0.8215], ["Al", 0.2684, 0.6543, 0.8684], ["N", 0.3924, 0.7924, 0.5384], ["N", 0.4394, 0.673, 0.866], ["N", 0.3018, 0.5241, 0.7514], ["B", 0.0955, 0.2153, 0.9416], ["B", 0.8989, 0.1394, 0.5248], ["N", 0.3643, 0.9131, 0.6707], ["N", 0.9594, 0.3555, 0.6766], ["N", 0.0597, 0.4452, 0.4837], ["B", 0.3788, 0.5339, 0.7141], ["Al", 0.7992, 0.1585, 0.9138], ["B", 0.0431, 0.713, 0.6976], ["Al", 0.2023, 0.9188, 0.9083], ["O", 0.6278, 0.5707, 0.5517], ["B", 0.4264, 0.374, 0.62], ["N", 0.9546, 0.4783, 0.6092], ["Al", 0.3077, 0.7861, 0.7033], ["O", 0.3952, 0.1501, 0.8701], ["N", 0.4199, 0.0528, 0.8027], ["B", 0.4702, 0.2792, 0.5577], ["N", 0.4714, 0.2581, 0.6016], ["N", 0.8853, 0.8936, 0.9698], ["N", 0.2453, 0.552, 0.5243], ["N", 0.9118, 0.7654, 0.8889], ["N", 0.7039, 0.0654, 0.9512], ["B", 0.5689, 0.0545, 0.9454], ["Al", 0.8774, 0.9811, 0.819], ["Al", 0.4699, 0.0325, 0.6958], ["O", 0.3914, 0.7966, 0.7513], ["Al", 0.4104, 0.6372, 0.6287], ["N", 0.7677, 0.621, 0.6332], ["B", 0.7228, 0.0906, 0.6651], ["O", 0.7486, 0.662, 0.4766], ["Al", 0.0678, 0.4448, 0.8516], ["Al", 0.5044, 0.5112, 0.8646], ["N", 0.2445, 0.5658, 0.9575], ["B", 0.9824, 0.3467, 0.5027], ["Al", 0.935, 0.9245, 0.6729], ["N", 0.0426, 0.9375, 0.8089], ["B", 0.1477, 0.504, 0.506], ["O", 0.1985, 0.9495, 0.6201], ["B", 0.6638, 0.8471, 0.8225], ["Al", 0.3267, 0.3123, 0.6957], ["O", 0.068, 0.0162, 0.4762], ["B", 0.7971, 0.7659, 0.8756], ["N", 0.9421, 0.3415, 0.7532], ["N", 0.9128, 0.3651, 0.9909], ["B", 0.3904, 0.8446, 0.4964], ["N", 0.7583, 0.8803, 0.7937], ["N", 0.0238, 0.2825, 0.8314], ["N", 0.5927, 0.1428, 0.4545], ["O", 0.1378, 0.634, 0.4427], ["Al", 0.9421, 0.5158, 0.7667], ["Al", 0.5283, 0.724, 0.729], ["N", 0.3645, 0.7782, 0.9635], ["Al", 0.3849, 0.4904, 0.4997], ["O", 0.9884, 0.5033, 0.8992], ["Al", 0.6522, 0.5456, 0.4917], ["Al", 0.6756, 0.6988, 0.5901], ["N", 0.6797, 0.7972, 0.8646], ["N", 0.4775, 0.4941, 0.607]]}, "definitions": "The barrier for holes is the channel's valence edge less the insulator's, and that for electrons is the insulator's conduction edge less the channel's. By our own rule, the glass's valence edge passes over one filled level for every 20 anions, which in oxides usually puts it 0.2 to 0.7 eV under the highest, and with nitrogen can put it further. Its conduction edge passes over up to as many empty levels that are spread over fewer than ten atoms.", "run_times": ["r²SCAN and HSE06 on the channel's crystal in our DFT code (8 atoms): 26 s on 16 vCPUs (Intel Xeon).", "melt, quench and vibrations of the glass with PET-MAD, 6 runs (137 atoms): 3,500 to 3,659 s each on 4 vCPUs (AMD EPYC).", "r²SCAN relaxation of the glass in our DFT code, 6 runs (137 atoms): 143 to 413 s each on 16 vCPUs (AMD EPYC, Intel Xeon).", "levels of the glass in our DFT code, once with HSE06 and twice with dielectric-dependent PBE0, 6 runs (137 atoms): 150 to 351 s each on 16 vCPUs (AMD EPYC, Intel Xeon).", "melt and quench of the insulator on the channel with PET-MAD, 10 runs (258 atoms): 602 to 1,133 s each on 16 vCPUs (AMD EPYC, Intel Xeon).", "r²SCAN relaxation of the stack in our DFT code, 10 runs (258 atoms): 82 to 277 s each on 16 vCPUs (AMD EPYC, Intel Xeon)."]}